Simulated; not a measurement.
{"material": "amorphous Hf₀.₉Al₀.₁O₁.₉₅ on Ge", "family": "amorphous insulators on silicon, germanium and other cubic channels", "design": {"channel": "Ge", "host": "Hf", "guest": "Al", "share": 0.1, "nitrogen": 0}, "what": "one cell of amorphous Hf₀.₉Al₀.₁O₁.₉₅", "formula": "Al4Hf31O68", "method": "Quenched from the melt with the learned potential PET-MAD, which also gave the vibrations, and relaxed with its cell in r²SCAN (our DFT code). The gap with vibrations is from one snapshot, so its difference from the gap at rest is noisy. A gap is at Γ. It passes over one filled level for every 20 anions, and up to as many empty ones that are spread over fewer than ten atoms. The optical permittivity is from r²SCAN in VASP.", "check_against_measurements": {"summary": "This method failed its check, against internal photoemission from one group on 12 channels and photoemission from seven groups on silicon. Between channels, a change in the insulator's conduction edge over the channel's valence edge was 0.68 eV off (root mean square), where 0.5 was allowed and predicting no change gives 0.70. A change of insulator was 0.69 eV off for electrons, against 0.64, and 0.87 for holes, against 0.92. Without silica, both were about twice as far off as predicting no change. Against internal photoemission, the conduction edges of insulators other than silica lay 0.5 eV too low on silicon, on average, and 0.5 eV too high on germanium. Barriers for holes were 0.7 eV too high on average, and Al₂O₃'s and HfO₂'s on silicon 0.9 to 2.3 eV too high. Nine of the alloy channels weren't compared, SiGe among them. The channel's gap, which the barrier for electrons subtracts, is unchecked, as are the density, the permittivity and the bonds.", "properties": {}}, "caveats": ["By our own rule, a cell is partly crystallised if its cations' strongest Bragg peak is over half a perfect crystal's. Glassy ones have 0.15 to 0.4 of it, and some lie between.", "The hybrid's gaps of these glasses can miss those of real films by about 2 eV either way. Silica's is 9.9 eV against a measured 8.9 (Afanas'ev and Stesmans, 2000)."], "quench_ps": 14.4, "partly_crystallised": false, "density_g_cm3": 8.435, "optical_permittivity_zz": 3.957, "gap_ev": {"r2scan": 4.796, "hse06": 5.893, "dielectric_dependent_pbe0": 6.679, "dielectric_dependent_pbe0_with_vibrations": 6.128}, "cations": {"Al": {"anions_around": 4.0, "median_bond_angstrom": 1.757}, "Hf": {"anions_around": 6.387, "median_bond_angstrom": 2.103}}, "largest_force_left_ev_angstrom": 0.051, "structure_from_learned_potential": {"lattice_angstrom": [[10.975, 0.0, 0.0], [0.0, 10.975, 0.0], [0.0, 0.0, 10.975]], "sites_fractional": [["Al", 0.7032, 0.7937, 0.4647], ["O", 0.0029, 0.3124, 0.2503], ["Hf", 0.4026, 0.6845, 0.0294], ["Hf", 0.7114, 0.4913, 0.372], ["Hf", 0.812, 0.6179, 0.8469], ["Hf", 0.9385, 0.2899, 0.4335], ["O", 0.3404, 0.6717, 0.5673], ["O", 0.8791, 0.4602, 0.4683], ["O", 0.3218, 0.1404, 0.8843], ["O", 0.7123, 0.7794, 0.8543], ["O", 0.0666, 0.9307, 0.3263], ["O", 0.1523, 0.8923, 0.6125], ["Hf", 0.1577, 0.4237, 0.295], ["O", 0.3879, 0.6409, 0.2093], ["Hf", 0.7389, 0.0817, 0.9971], ["O", 0.2096, 0.9153, 0.8595], ["O", 0.9175, 0.141, 0.9543], ["Hf", 0.7389, 0.3565, 0.7103], ["O", 0.2634, 0.3869, 0.9014], ["Hf", 0.4837, 0.285, 0.5544], ["Al", 0.7415, 0.1869, 0.2736], ["Hf", 0.2809, 0.7999, 0.7013], ["O", 0.8673, 0.1231, 0.3507], ["O", 0.2852, 0.5276, 0.3844], ["O", 0.7523, 0.3099, 0.3703], ["O", 0.1322, 0.4222, 0.7142], ["Hf", 0.4545, 0.4665, 0.2353], ["O", 0.098, 0.158, 0.754], ["O", 0.5301, 0.5523, 0.3792], ["O", 0.6134, 0.0961, 0.2421], ["O", 0.7468, 0.924, 0.0913], ["Hf", 0.3854, 0.9586, 0.9392], ["O", 0.7765, 0.6561, 0.0322], ["O", 0.6274, 0.4223, 0.1989], ["Hf", 0.0827, 0.0649, 0.9177], ["Hf", 0.1369, 0.5209, 0.8784], ["O", 0.2972, 0.3676, 0.1833], ["O", 0.734, 0.6411, 0.4972], ["O", 0.7524, 0.9097, 0.3592], ["Hf", 0.3983, 0.6942, 0.3915], ["Hf", 0.26, 0.286, 0.7367], ["O", 0.2436, 0.7918, 0.3333], ["Hf", 0.0665, 0.7363, 0.3372], ["O", 0.4311, 0.9456, 0.2645], ["O", 0.4466, 0.3084, 0.7529], ["Hf", 0.0981, 0.7989, 0.9864], ["O", 0.108, 0.3742, 0.4603], ["O", 0.5489, 0.0466, 0.9891], ["O", 0.6032, 0.1692, 0.6621], ["O", 0.3797, 0.9099, 0.567], ["Hf", 0.2366, 0.952, 0.2188], ["Hf", 0.2285, 0.0312, 0.5257], ["O", 0.3068, 0.8487, 0.0759], ["O", 0.1874, 0.6446, 0.7375], ["O", 0.2646, 0.0829, 0.3543], ["O", 0.9877, 0.6411, 0.9223], ["O", 0.1239, 0.2121, 0.0252], ["Hf", 0.8252, 0.8961, 0.7528], ["O", 0.3174, 0.1563, 0.6135], ["O", 0.1112, 0.9672, 0.0767], ["O", 0.9703, 0.9052, 0.8807], ["Hf", 0.2146, 0.5265, 0.5721], ["Hf", 0.5392, 0.9956, 0.6076], ["O", 0.7319, 0.0292, 0.8262], ["O", 0.8328, 0.4284, 0.0272], ["O", 0.7828, 0.2164, 0.123], ["O", 0.6904, 0.2624, 0.8797], ["O", 0.682, 0.8797, 0.6022], ["O", 0.4068, 0.7858, 0.8634], ["Hf", 0.9061, 0.6154, 0.561], ["O", 0.0531, 0.124, 0.5026], ["Hf", 0.6043, 0.9059, 0.2369], ["Al", 0.981, 0.1379, 0.6479], ["O", 0.0566, 0.4468, 0.0378], ["Hf", 0.9267, 0.5785, 0.1158], ["O", 0.5558, 0.7909, 0.0888], ["Hf", 0.5276, 0.173, 0.8391], ["O", 0.2223, 0.6491, 0.9816], ["O", 0.6741, 0.4924, 0.8422], ["O", 0.4556, 0.31, 0.3603], ["Hf", 0.436, 0.1371, 0.2938], ["O", 0.4941, 0.2841, 0.0099], ["O", 0.0793, 0.6282, 0.495], ["Hf", 0.9563, 0.2901, 0.0707], ["O", 0.0637, 0.5675, 0.2552], ["O", 0.3309, 0.3877, 0.5873], ["O", 0.0149, 0.7516, 0.1446], ["O", 0.9204, 0.7822, 0.4504], ["O", 0.8168, 0.5787, 0.2586], ["O", 0.8646, 0.4942, 0.7106], ["O", 0.8817, 0.7245, 0.707], ["Al", 0.6968, 0.791, 0.013], ["O", 0.9027, 0.999, 0.6203], ["O", 0.8768, 0.2557, 0.6214], ["Hf", 0.9239, 0.9719, 0.4308], ["O", 0.6301, 0.3958, 0.5736], ["O", 0.3323, 0.1029, 0.1299], ["O", 0.5604, 0.7916, 0.385], ["Hf", 0.6389, 0.4075, 0.0092], ["O", 0.5028, 0.1082, 0.4649], ["O", 0.4921, 0.5249, 0.0358], ["Hf", 0.3081, 0.2617, 0.0312], ["O", 0.4715, 0.0012, 0.7741]]}, "structure_after_r2scan": {"lattice_angstrom": [[10.867, -0.223, -0.028], [-0.223, 11.141, -0.033], [-0.028, -0.033, 10.946]], "sites_fractional": [["Al", 0.702, 0.7932, 0.4619], ["O", 0.999, 0.3139, 0.2502], ["Hf", 0.4019, 0.6822, 0.0284], ["Hf", 0.7091, 0.4899, 0.3723], ["Hf", 0.8106, 0.6192, 0.8431], ["Hf", 0.9338, 0.2961, 0.4378], ["O", 0.341, 0.6741, 0.5639], ["O", 0.8751, 0.4613, 0.4721], ["O", 0.3157, 0.1376, 0.8927], ["O", 0.7115, 0.776, 0.8539], ["O", 0.0674, 0.9292, 0.3216], ["O", 0.1541, 0.885, 0.6098], ["Hf", 0.1525, 0.4283, 0.2911], ["O", 0.3848, 0.6381, 0.2056], ["Hf", 0.7382, 0.08, 0.9885], ["O", 0.2101, 0.9115, 0.8546], ["O", 0.9178, 0.1435, 0.9425], ["Hf", 0.7381, 0.3536, 0.711], ["O", 0.2562, 0.3839, 0.9039], ["Hf", 0.4808, 0.2869, 0.5564], ["Al", 0.7486, 0.1823, 0.2756], ["Hf", 0.2824, 0.796, 0.697], ["O", 0.8676, 0.1248, 0.363], ["O", 0.2861, 0.5268, 0.3837], ["O", 0.7521, 0.3107, 0.3634], ["O", 0.1292, 0.4192, 0.7117], ["Hf", 0.4513, 0.4679, 0.2352], ["O", 0.1022, 0.1572, 0.7535], ["O", 0.5295, 0.5538, 0.3773], ["O", 0.6175, 0.0917, 0.2492], ["O", 0.7475, 0.9258, 0.0847], ["Hf", 0.3845, 0.9541, 0.9357], ["O", 0.7751, 0.654, 0.0311], ["O", 0.6237, 0.425, 0.1987], ["Hf", 0.0829, 0.0636, 0.9178], ["Hf", 0.133, 0.5177, 0.8758], ["O", 0.2899, 0.3748, 0.1807], ["O", 0.7331, 0.6433, 0.494], ["O", 0.7578, 0.9068, 0.3562], ["Hf", 0.3954, 0.6932, 0.3874], ["Hf", 0.2579, 0.2916, 0.7374], ["O", 0.243, 0.7892, 0.3317], ["Hf", 0.0631, 0.737, 0.3353], ["O", 0.433, 0.9439, 0.2579], ["O", 0.4464, 0.3157, 0.7584], ["Hf", 0.1028, 0.7981, 0.9841], ["O", 0.1055, 0.3796, 0.4595], ["O", 0.5467, 0.0522, 0.9924], ["O", 0.6055, 0.1824, 0.6708], ["O", 0.387, 0.9163, 0.5752], ["Hf", 0.2378, 0.9505, 0.2196], ["Hf", 0.2329, 0.0308, 0.536], ["O", 0.302, 0.8452, 0.0734], ["O", 0.1864, 0.6398, 0.7336], ["O", 0.275, 0.0678, 0.3659], ["O", 0.9871, 0.6377, 0.9199], ["O", 0.1195, 0.209, 0.0326], ["Hf", 0.8251, 0.894, 0.7509], ["O", 0.3242, 0.1624, 0.6187], ["O", 0.1163, 0.9679, 0.0721], ["O", 0.9692, 0.9055, 0.8807], ["Hf", 0.2128, 0.5245, 0.5693], ["Hf", 0.5497, 0.0034, 0.6155], ["O", 0.727, 0.0231, 0.8174], ["O", 0.8277, 0.4242, 0.0363], ["O", 0.7907, 0.2028, 0.1247], ["O", 0.69, 0.261, 0.8866], ["O", 0.6809, 0.8794, 0.5992], ["O", 0.4076, 0.7881, 0.8601], ["Hf", 0.9052, 0.6189, 0.5598], ["O", 0.0623, 0.121, 0.5056], ["Hf", 0.6062, 0.9059, 0.2342], ["Al", 0.9829, 0.1392, 0.6462], ["O", 0.0533, 0.4462, 0.0352], ["Hf", 0.925, 0.5758, 0.1146], ["O", 0.5562, 0.7895, 0.0862], ["Hf", 0.5191, 0.1807, 0.8452], ["O", 0.2219, 0.6471, 0.9764], ["O", 0.6748, 0.4866, 0.8396], ["O", 0.4519, 0.3078, 0.3608], ["Hf", 0.4431, 0.1335, 0.3003], ["O", 0.49, 0.2869, 0.0131], ["O", 0.0789, 0.6273, 0.491], ["Hf", 0.9547, 0.288, 0.0691], ["O", 0.0656, 0.5702, 0.2505], ["O", 0.3312, 0.3916, 0.5886], ["O", 0.0182, 0.751, 0.1414], ["O", 0.9233, 0.7848, 0.4532], ["O", 0.8204, 0.5802, 0.2619], ["O", 0.8672, 0.4961, 0.7111], ["O", 0.88, 0.7261, 0.7054], ["Al", 0.6998, 0.7882, 0.0126], ["O", 0.9042, 0.9995, 0.6203], ["O", 0.8802, 0.2553, 0.6228], ["Hf", 0.9292, 0.9722, 0.4304], ["O", 0.634, 0.3971, 0.5717], ["O", 0.3277, 0.1124, 0.1449], ["O", 0.5597, 0.7904, 0.3791], ["Hf", 0.6349, 0.4117, 0.0093], ["O", 0.5109, 0.1118, 0.4727], ["O", 0.4915, 0.5285, 0.0318], ["Hf", 0.3025, 0.2605, 0.0366], ["O", 0.4701, 0.0099, 0.7769]]}, "run_times": ["r²SCAN and HSE06 on the channel's crystal in our DFT code (8 atoms): 44 s on 16 vCPUs (Intel Xeon).", "melt, quench and vibrations of the glass with PET-MAD, 6 runs (103 atoms): 2,058 to 2,235 s each on 4 vCPUs (AMD EPYC).", "r²SCAN relaxation of the glass in our DFT code, 6 runs (103 atoms): 117 to 565 s each on 16 vCPUs (AMD EPYC, Intel Xeon).", "levels of the glass in our DFT code, once with HSE06 and twice with dielectric-dependent PBE0, 6 runs (103 atoms): 446 to 1,844 s each on 16 vCPUs (AMD EPYC, Intel Xeon).", "melt and quench of the insulator on the channel with PET-MAD, 10 runs (228 atoms): 587 to 1,546 s each on 16 vCPUs (AMD EPYC, Intel Xeon).", "r²SCAN relaxation of the stack in our DFT code, 10 runs (228 atoms): 401 to 792 s each on 16 vCPUs (AMD EPYC, Intel Xeon)."]}